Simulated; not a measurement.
{"formula": "C22H10Br2F4", "space_group": "P-1", "property": "electric field gradients and quadrupole couplings", "method": {"name": "r²SCAN+rVV10", "program": "dft", "known_error": "In our tests on 74 crystals, 83 quadrupole couplings of various elements lay typically 10% from the measured ones, and within 25% four times in five, though small ones can be far off."}, "notes": ["The gradients are for atoms at rest. Vzz is the tensor's principal value of largest size. A coupling is the size of eQVzz/h, for the isotope's tabulated quadrupole moment Q (Stone, IAEA, INDC(NDS)-0833, 2021). A site's number counts its element's sites in the structure's order.", "Our tests had no ²H. Where water or a CH₃, NH₃ or NH₄ group turns, a measured coupling is an average, and can be far smaller.", "The remaining notes are on the crystal's structure and ground state.", "In a crystal of molecules, the gap in r²SCAN+rVV10 was typically 35 to 45% narrower than by G₀W₀ in our tests."], "structure": {"cell": {"a": 6.872, "b": 8.193, "c": 8.595, "alpha": 116.29, "beta": 89.99, "gamma": 102.22}, "sites": [["C", "2i", 0.0006, 0.4173, 0.1119], ["C", "2i", 0.071, 0.6911, 0.0632], ["C", "2i", 0.0721, 0.6093, 0.174], ["C", "2i", 0.3046, 0.1921, 0.5656], ["C", "2i", 0.3208, 0.1217, 0.6841], ["C", "2i", 0.3659, 0.3832, 0.6175], ["C", "2i", 0.3968, 0.2422, 0.8583], ["C", "2i", 0.4106, 0.1754, 0.9847], ["C", "2i", 0.4468, 0.5086, 0.7894], ["C", "2i", 0.4614, 0.4379, 0.9121], ["C", "2i", 0.4862, 0.2944, 0.153], ["H", "2i", 0.2433, 0.0967, 0.4318], ["H", "2i", 0.2745, 0.9723, 0.6426], ["H", "2i", 0.3494, 0.4378, 0.5254], ["H", "2i", 0.3569, 0.0268, 0.9439], ["H", "2i", 0.4949, 0.2412, 0.2476], ["Br", "2i", 0.0055, 0.6915, 0.7372], ["F", "2i", 0.1395, 0.8758, 0.1278], ["F", "2i", 0.1439, 0.718, 0.3407]], "relaxed_in": "r²SCAN+rVV10", "starting_structure": "a measured one from the Crystallography Open Database"}, "values": {"sites": {"C1": {"Vzz_1e21_V_per_m2": 2.58, "asymmetry": 0.57}, "C2": {"Vzz_1e21_V_per_m2": 3.98, "asymmetry": 0.49}, "C3": {"Vzz_1e21_V_per_m2": 3.97, "asymmetry": 0.49}, "C4": {"Vzz_1e21_V_per_m2": 3.09, "asymmetry": 0.08}, "C5": {"Vzz_1e21_V_per_m2": 2.76, "asymmetry": 0.2}, "C6": {"Vzz_1e21_V_per_m2": 2.76, "asymmetry": 0.17}, "C7": {"Vzz_1e21_V_per_m2": 2.9, "asymmetry": 0.14}, "C8": {"Vzz_1e21_V_per_m2": 2.9, "asymmetry": 0.31}, "C9": {"Vzz_1e21_V_per_m2": 2.83, "asymmetry": 0.15}, "C10": {"Vzz_1e21_V_per_m2": 2.62, "asymmetry": 0.01}, "C11": {"Vzz_1e21_V_per_m2": 2.73, "asymmetry": 0.4}, "H1": {"Vzz_1e21_V_per_m2": 2.87, "asymmetry": 0.06, "isotope": "2H", "quadrupole_coupling_size_MHz": 0.198, "highest_NQR_line_MHz": 0.151}, "H2": {"Vzz_1e21_V_per_m2": 2.9, "asymmetry": 0.07, "isotope": "2H", "quadrupole_coupling_size_MHz": 0.201, "highest_NQR_line_MHz": 0.154}, "H3": {"Vzz_1e21_V_per_m2": 2.86, "asymmetry": 0.07, "isotope": "2H", "quadrupole_coupling_size_MHz": 0.198, "highest_NQR_line_MHz": 0.151}, "H4": {"Vzz_1e21_V_per_m2": 2.85, "asymmetry": 0.06, "isotope": "2H", "quadrupole_coupling_size_MHz": 0.197, "highest_NQR_line_MHz": 0.151}, "H5": {"Vzz_1e21_V_per_m2": 2.86, "asymmetry": 0.06, "isotope": "2H", "quadrupole_coupling_size_MHz": 0.197, "highest_NQR_line_MHz": 0.151}, "Br": {"Vzz_1e21_V_per_m2": 84.8, "asymmetry": 0.1, "Vzz_axis": "towards a neighbouring C", "isotope": "79Br", "quadrupole_coupling_size_MHz": 633, "highest_NQR_line_MHz": 317}, "F1": {"Vzz_1e21_V_per_m2": 28.8, "asymmetry": 0.14}, "F2": {"Vzz_1e21_V_per_m2": 28.9, "asymmetry": 0.14}}}, "ground_state": {"method": "r²SCAN+rVV10", "program": "dft", "energy_above_hull_meV_per_atom": 241, "magnetic_order": "none"}, "notes_on_the_results": {"notes": ["By Löwdin's projections, Br's p orbital along the axis of Vzz holds 1.14 electrons, and the two across it 1.93 each on average. These counts move charge from anions to cations, so they compare only between sites with like neighbours, and to about 0.03 electron. In our tests such counts followed large changes of a gradient, but not always those of about 10%."]}, "run_times": {"this_property": ["r²SCAN+rVV10 single point with electric field gradients (38 atoms, 120 k-points): 24 s on 16 vCPUs (AMD EPYC).", "r²SCAN+rVV10 single point (38 atoms, 120 k-points): 27 s on 16 vCPUs (AMD EPYC).", "Together these used 14 vCPU-minutes."]}}